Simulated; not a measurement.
{"formula": "Ag2Ga2SeS3", "space_group": "C2", "property": "point defect", "of": {"defect": "V on Ga's site"}, "method": {"name": "r²SCAN supercell at one k-point, searched from several starting structures in PBEsol, corrected for its size, and set against HSE06's band edges", "program": "VASP 6.6.1, with our DFT code for the band edges and the permittivity, and pydefect 0.10.1 for the correction", "known_error": "Twenty-nine levels of Ti to Cu, nearly all in tetrahedral semiconductors, were 0.2 eV from measured ones on average, but both in gaps of over 3.5 eV were 0.8 too high; formation energies were 0.5 eV off for Schottky and Frenkel pairs, nearly all in halides, and a like calculation of neutral oxygen vacancies was 0.8 eV off."}, "notes": ["Charges from +2 to −2 were calculated, in a supercell of 48 atoms whose images lie 10.6 Å apart. There, at one mean-value k-point, away from Γ, VASP relaxed 25 defect structures with PBEsol, and then, with r²SCAN, the best at each charge that the defect held. A relaxation stops, often at its first step in the second functional, once it is predicted to gain under 4 meV more in the first or 8 meV in the second, and that gain is counted. One that runs out of steps may have up to 50 meV left. The size correction (after Kumagai and Oba) uses a static permittivity of 9.4 to 9.6 by axis.", "The remaining notes are on the crystal's structure and ground state.", "r²SCAN puts Cu's and Ag's filled d levels too high, so such a compound's gap is typically 0.6 to 1.1 eV too narrow, and can close."], "caution": "Some of these results are doubtful; see the notes after them.", "structure": {"cell": {"a": 11.988, "b": 5.763, "c": 5.877, "beta": 118.54}, "sites": [["Ag", "4c", 0.135, 0, 0.871], ["Ga", "4c", 0.126, 0.4825, 0.3803], ["Se", "2a", 0, 0.7101, 0], ["S", "2b", 0, 0.2732, 0.5], ["S", "4c", 0.249, 0.2322, 0.2919]], "relaxed_in": "r²SCAN", "starting_structure": "a calculated one from the Materials Project"}, "values": {"host_band_gap_eV": 2.03, "stable_charges": [2, 1, 0], "transition_levels": [{"charges": "+2/+1", "above_valence_band_eV": 0.04, "below_conduction_band_eV": 1.99}, {"charges": "+1/0", "above_valence_band_eV": 0.68, "below_conduction_band_eV": 1.35}], "formation_energy_with_fermi_level_at_valence_band_top_eV": {"+2": -0.1, "+1": -0.06, "0": 0.62, "-1": 2.82}, "formation_energy_with_fermi_level_in_mid_gap_eV": 0.62, "growth_for_these_energies": {"favours_the_defect": "most", "chemical_potentials_from_elements_at_0_K_eV": {"V": -2.62, "Ga": -1.75}, "in_equilibrium_with": ["solid AgGaS₂ from the Materials Project", "solid V₃S₄ from the Materials Project", "solid Ag₉GaSe₆ from the Materials Project", "solid GaV₄S₈ from the Materials Project"]}, "unpaired_electrons": {"+2": 0, "+1": 1, "0": 2}, "capture_of_a_carrier": {"charge_before": 1, "captures": "electron", "zero_phonon_line_eV": 1.35, "relaxation_energy_eV": 0.2, "mean_phonon_energy_meV": 36, "huang_rhys_factor": 5.6, "classical_barrier_to_nonradiative_capture_eV": 1.64, "emission_peak_if_radiative_eV": 1.15, "emission_width_at_300_K_eV": 0.26}}, "ground_state": {"method": "r²SCAN", "program": "our DFT code", "energy_above_hull_meV_per_atom": 3, "magnetic_order": "none"}, "notes_on_the_results": {"notes": ["Aligned by the mean electrostatic potential, HSE06's valence-band top lies 0.45 eV below r²SCAN's, and its conduction-band bottom 0.22 eV above r²SCAN's, whose gap is 1.36 eV with the supercell's settings. Unless it is said below, a deep level stays put while those edges move, so its depth changes by that edge's shift.", "No negative state was found to be stable in the gap (though the crossing (0/−1) lies only 0.17 eV inside the conduction band).", "At a charge of +2, it has 3 S at 2.21 Å and 1 Se at 2.33 Å, where Ga had 3 S at 2.29 Å and 1 Se at 2.40 Å. At a charge of +1, with one unpaired electron and 76% of the atoms' spin on one V, it has 3 S at 2.26 Å and 1 Se at 2.38 Å, where Ga had 3 S at 2.29 Å and 1 Se at 2.40 Å. At a charge of 0, with two unpaired electrons and 91% of the atoms' spin on one V, it has 3 S at 2.32 Å and 1 Se at 2.45 Å, where Ga had 3 S at 2.29 Å and 1 Se at 2.40 Å.", "These energies put the crystal 3 meV per atom above its competing phases of other formulas, which is within the functional's error, so it is taken as level with them, which narrows the chemical potentials' range or fixes them.", "At a charge of +1 the defect can capture an electron from the conduction-band bottom, which frees 1.35 eV. The atoms then move, by 1.8 amu^½ Å in mass-weighted distance, and give 0.20 eV to phonons, so the emission peaks at 1.15 eV. Of that relaxation, 0.08 eV is the correction for the cell's size, mostly for the ions' polarisation beyond it. The motion and its forces are only those within the cell. By the forces that set off that motion, the phonons' mean energy is 36 meV, and so the Huang–Rhys factor is 5.6. That makes the band 0.20 eV wide at half its height in the cold, and 0.26 eV at 300 K. The two states' parabolas cross 1.6 eV up, which is the classical barrier to capture without light. Any error in HSE06's gap passes into these energies. Stiff modes rule the phonons' mean energy, so the Huang–Rhys factor is a lower bound. This isn't the light of a transition within V's own d or f shells, which wasn't calculated. In our tests in GaN, this method's emission peaks were 0.15 to 0.9 eV too low.", "Where V has a partly filled d or f shell, its levels are less sure, since r²SCAN misplaces such a shell. That near the valence-band top, and at so high a charge, (+2/+1) may not lie in the gap at all, given the error of the correction for the cell's size.", "With the Fermi level less than 0.06 eV above the valence-band top its energy is below zero, so it would form until it had pushed the Fermi level back.", "The level (+2/+1) lies inside r²SCAN's own valence band, and would leave the gap if it moved with that edge to HSE06's. Only the nearest neighbours are listed, so longer bonds may be left out."]}, "run_times": {"this_property": ["Our DFT code, r²SCAN single point (8 atoms, 60 k-points): 12 s on 4 vCPUs (AMD EPYC).", "Our DFT code, HSE06 single point with band energies (8 atoms, 100 k-points, bands at 3 k-points): 99 s on 16 vCPUs (AMD EPYC).", "Our DFT code, r²SCAN single point with band energies (8 atoms, 5×5×5 k-mesh, bands at 4 k-points): 16 s on 4 vCPUs (AMD EPYC).", "Our DFT code, r²SCAN DFPT Γ-point phonons, permittivity and Born charges with their ground state (8 atoms, 128 k-points, 726-point k-mesh for the density and further k-points of its own for the field's response): 2.3 min on 16 vCPUs (AMD EPYC).", "pydefect, finite-size charge corrections, 23 runs: 2 to 4 s each on 4 vCPUs, summing to 58 s.", "Its runs, timed or not, include those on the perfect crystal, and any on an element, but not those behind its hull of competing phases."]}}